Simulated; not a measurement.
{"formula": "AgBi2Se4", "space_group": "C2/m", "property": "electric field gradients and quadrupole couplings", "method": {"name": "r²SCAN+rVV10", "program": "dft", "known_error": "In our tests on 74 crystals, 83 quadrupole couplings of various elements lay typically 10% from the measured ones, and within 25% four times in five, though small ones can be far off."}, "notes": ["The gradients are for atoms at rest. Vzz is the tensor's principal value of largest size. A coupling is the size of eQVzz/h, for the isotope's tabulated quadrupole moment Q (Stone, IAEA, INDC(NDS)-0833, 2021, and for Bi arXiv:2503.19488). A site's number counts its element's sites in the structure's order. The gradients are calculated with harder PAW data than usual, which can change the gradients at elements other than Bi by about a tenth.", "Spin–orbit coupling is left out, which can move the gradients at and beside Bi. In our tests it moved some heavy elements' by next to nothing, and Bi's in Bi₂Se₃ by over half."], "caution": "Some of these results are doubtful; see the notes after them.", "structure": {"cell": {"a": 14.547, "b": 4.01, "c": 7.127, "beta": 113.4}, "sites": [["Ag", "2a", 0, 0, 0], ["Bi", "4i", 0.2655, 0, 0.2731], ["Se", "4i", 0.1175, 0, 0.4623], ["Se", "4i", 0.3843, 0, 0.0252]], "relaxed_in": "r²SCAN+rVV10", "starting_structure": "a calculated one from the Alexandria database"}, "values": {"sites": {"Ag": {"Vzz_1e21_V_per_m2": 4.04, "asymmetry": 0.46}, "Bi": {"Vzz_1e21_V_per_m2": 7.14, "asymmetry": 0.28, "Vzz_axis": "at 63° to its shortest bond (to Se)", "isotope": "209Bi", "quadrupole_coupling_size_MHz": 72.8, "highest_NQR_line_MHz": 12.1}, "Se1": {"Vzz_1e21_V_per_m2": -7.21, "asymmetry": 0.63}, "Se2": {"Vzz_1e21_V_per_m2": -13.2, "asymmetry": 0.1}}}, "ground_state": {"method": "r²SCAN+rVV10", "program": "dft", "energy_above_hull_meV_per_atom": 71, "magnetic_order": "none"}, "notes_on_the_results": {"notes": ["By Löwdin's projections, Bi's p orbital along the axis of Vzz holds 0.77 electrons, and the two across it 0.80 each on average. These counts move charge from anions to cations, so they compare only between sites with like neighbours, and to about 0.03 electron. In our tests an imbalance of under 0.2 electron followed the gradient poorly.", "At Ag, Se1 and Se2, a coarser mesh of k-points may change the gradient by up to a quarter, or by 0.04 × 10²¹ V/m² where it is small."]}, "run_times": {"this_property": ["r²SCAN+rVV10 single point with electric field gradients, 2 runs (7 atoms, 800 eV cutoff): 36 s (1,024 k-points) and 77 s (2,160 k-points) on 16 vCPUs (AMD EPYC).", "r²SCAN+rVV10 single point (7 atoms, 480 k-points): 20 s on 16 vCPUs (AMD EPYC).", "Together these used 35 vCPU-minutes."]}}